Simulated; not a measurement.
{"formula": "Cu5AlSi", "space_group": "Cmcm", "property": "orbital make-up of the electronic states", "method": {"name": "r²SCAN, with Löwdin's projections of the states", "program": "our DFT code", "known_error": "In our tests on 61 crystals, our DFT code and VASP agreed within 0.05 eV on a centre and 1 point on a share nine times in ten, but another choice of orbitals often changes a share by 10 to 60% of itself, and typically moves a centre by 0.1 eV, or by 0.3 for an early metal's d and 0.7 for a metal's p."}, "notes": ["Our DFT code projects the states on free atoms' orbitals, made orthogonal by Löwdin's method, and our own script averages over energy, so counts and shares are approximate.", "A shell's centre is the mean energy of the middle 80% of its filled states, over all its element's atoms, and its marks are the means around their 10% and 90% points. Its count includes its share of the bonds, so a formally empty shell has one too.", "Energies are from the Fermi level, and states are counted down to −12 eV, or −17 for Al 3p and Si 3p. A shell may have gaps between its marks, so its centre is a mean and needn't be a level. Weight in a distant band can pull a mark far out, and the centre too.", "Densities of states are of both spins, and are converged to about 5%, except beside narrow peaks and in dips. Those at the Fermi level are averaged over about 0.1 eV, so beside a steep edge they take in its tail.", "The rest of the states lies in shells that aren't named, such as most elements' outer s, or in no orbital, as between the atoms. Most metals' empty p shells aren't projected on, so their neighbours' counts and shares take in part of that weight."], "structure": {"cell": {"a": 6.674, "b": 5.384, "c": 9.684}, "sites": [["Cu", "4c", 0, 0.0772, 0.25], ["Cu", "16h", 0.2061, 0.3551, 0.11], ["Al", "4c", 0, 0.6406, 0.25], ["Si", "4a", 0, 0, 0]], "relaxed_in": "r²SCAN", "starting_structure": "a calculated one from the Alexandria database"}, "values": {"filled_shells": {"Cu 3d": {"electrons_per_atom": 9.7, "centre_eV": -3.87, "lower_mark_eV": -5.3, "upper_mark_eV": -2.7}, "Al 3p": {"electrons_per_atom": 2.8, "centre_eV": -4.06, "lower_mark_eV": -8.2, "upper_mark_eV": -0.7}, "Si 3p": {"electrons_per_atom": 3.4, "centre_eV": -4.71, "lower_mark_eV": -7.8, "upper_mark_eV": -1.1}}, "states_at_the_fermi_level_per_eV_per_atom": 0.23, "mean_states_per_eV_per_atom_in_ranges_from_the_fermi_level": {"−1.5 to 0 eV": 0.27, "−0.3 to 0 eV": 0.23, "0 to 0.3 eV": 0.24, "0 to 1.5 eV": 0.25}, "shares_at_the_fermi_level_percent": {"Al 3p": 27, "Cu 3d": 24, "Si 3p": 16, "the rest": 33}, "states_at_the_fermi_level_per_eV_per_atom_of_its_element": {"Cu 3d": 0.077, "Al 3p": 0.43, "Si 3p": 0.26}}, "ground_state": {"method": "r²SCAN", "program": "our DFT code", "energy_above_hull_meV_per_atom": 95, "magnetic_order": "none"}, "notes_on_the_results": {"notes": ["Within 1.5 eV of the Fermi level the density of states, per eV and atom and averaged over about 0.1 eV, is highest (0.36) at −1.30 eV. Within 1.5 eV of the Fermi level it is lowest (0.19) at +0.70 eV."]}, "run_times": {"this_property": ["Our DFT code, r²SCAN single point with density of states (14 atoms, 324 k-points, 1,792-point k-mesh for the density of states): 37 s on 16 vCPUs (Intel Xeon)."]}}